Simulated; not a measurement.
{"formula": "Y4Al2O9", "space_group": "P2_1/c", "property": "relaxed structure and formation energy", "method": {"name": "r²SCAN", "program": "dft", "known_error": "On oxides and halides in our tests, it missed measured formation enthalpies by 0.07 eV per atom and volumes by 1% on average. Its competing phases and elements may have used one too. Put on one zero, their energies agreed within 0.13 meV per atom in nine of ten, but about one magnetic run in fifty ended in another state."}, "notes": ["A learned potential took the relaxation's first steps, and DFT finished it. No distortion of lower symmetry was looked for, except any that an order of spins or orbitals brings, so the crystal may be unstable against one.", "The hull is built from a list of measured and predicted phases of these elements, in the same method. Most of those were relaxed by a learned potential and then loosely by DFT, which in a few left the potential's cell as it was.", "In our tests the cohesive energies of 22 transition metals missed by 0.4 eV per atom on average, and a compound carries its elements' errors in proportion.", "A label such as Y1 counts that element's sites, in the structure's order.", "The formation energy is relative to hcp Y (ferromagnetic in r²SCAN, unlike the real metal; the moments lower that metal by about 40 meV per Y atom), fcc Al and O₂ molecules.", "Our list of phases has no other structure of this formula, so none was compared.", "The gap in r²SCAN is typically 20 to 30% too narrow, by our tests."], "values": {"formation_energy_eV_per_atom": -3.696, "energy_above_hull_meV_per_atom": 20, "cohesive_energy_eV_per_atom": 6.98, "band_gap_eV": 5.04, "gap_is_direct": false, "least_direct_gap_eV": 5.09, "density_g_per_cm3": 4.51, "volume_Å3_per_atom": 13.58, "magnetic_order": "none", "dimensions_of_bonding": 3, "is_polar": false, "nearest_neighbours_Å": {"Al–O": 1.73, "Y–O": 2.21}, "neighbours": {"Y1": "6 O at 2.21 to 2.36 Å [YO₆ octahedron, angles 75 to 114°]", "Y2": "7 O (6 at 2.24 to 2.35 and 1 at 2.90 Å)", "Y3 and Y4": "7 O at 2.24 to 2.59 Å [more O from 3.22 Å]", "Al1 and Al2": "4 O at 1.73 to 1.76 Å [AlO₄, with angles of 95 to 123°]", "O1, O4 and O5": "1 Al at 1.74 to 1.76 Å and 3 Y at 2.21 to 2.59 Å", "O2": "4 Y at 2.29 to 2.35 Å", "O3": "1 Al at 1.73 Å and 2 Y at 2.26 and 2.28 Å", "O6 and O7": "1 Al at 1.75 Å and 3 Y (2 at 2.27 to 2.32 and 1 at 2.59 to 2.90 Å)", "O8": "2 Al at 1.75 and 1.76 Å (138° apart) and 2 Y at 2.35 and 2.39 Å", "O9": "4 Y (1 at 2.24, 1 at 2.26 and 2 at 2.28 Å)"}, "shortest_distances_of_other_pairs_Å": {"Y–Al": 3.24, "Al–Al": 3.27, "Y–Y": 3.53}, "lowest_mixture_of_other_formulas": [{"formula": "YAlO3", "space_group": "Pnma", "share_of_atoms": 0.667, "formation_energy_eV_per_atom": -3.638, "structure_is_from": "the Materials Project"}, {"formula": "Y2O3", "space_group": "Ia-3", "share_of_atoms": 0.333, "formation_energy_eV_per_atom": -3.871, "structure_is_from": "the Materials Project"}], "energy_above_that_mixture_meV_per_atom": 20}, "measured": ["Measured at 293 K: a = 7.375 Å, b = 10.507 Å, c = 11.113 Å and β = 108.58° (Acta Chemica Scandinavica, 1991; COD 1559450). The relaxed volume is 0.1% smaller. In the measured cell, the relaxed fractional coordinates put every atom within 0.07 Å of its measured place.", "Measured: density 4.497 g/cm³ (ceramic, 99.5% dense, spark plasma sintered at 1800 C, Archimedes).", "Measured: volume 13.60 Å³/atom (293 K, diffraction)."], "structure": {"cell": {"a": 7.373, "b": 10.47, "c": 11.136, "beta": 108.53}, "sites": [["Y", "4e", 0.0232, 0.0956, 0.3064], ["Y", "4e", 0.1624, 0.621, 0.5845], ["Y", "4e", 0.3394, 0.1272, 0.9382], ["Y", "4e", 0.476, 0.6098, 0.2146], ["Al", "4e", 0.217, 0.1798, 0.6277], ["Al", "4e", 0.3459, 0.6777, 0.886], ["O", "4e", 0.0738, 0.2349, 0.4807], ["O", "4e", 0.0777, 0.506, 0.3932], ["O", "4e", 0.2115, 0.0171, 0.653], ["O", "4e", 0.2107, 0.7366, 0.2526], ["O", "4e", 0.2309, 0.2387, 0.2687], ["O", "4e", 0.304, 0.5185, 0.8389], ["O", "4e", 0.3628, 0.731, 0.0378], ["O", "4e", 0.4334, 0.2391, 0.6163], ["O", "4e", 0.436, 0.5074, 0.608]], "relaxed_in": "r²SCAN", "before_relaxation": {"source": "a measured one from the Crystallography Open Database", "space_group": "P2_1/c", "cell": {"a": 7.375, "b": 10.507, "c": 11.113, "beta": 108.58}, "sites": [["Y", "4e", 0.0233, 0.0959, 0.3055], ["Y", "4e", 0.1622, 0.6214, 0.5837], ["Y", "4e", 0.3394, 0.1272, 0.9369], ["Y", "4e", 0.4769, 0.6095, 0.2148], ["Al", "4e", 0.2156, 0.1801, 0.6277], ["Al", "4e", 0.3445, 0.6775, 0.8873], ["O", "4e", 0.072, 0.2349, 0.4804], ["O", "4e", 0.08, 0.5042, 0.391], ["O", "4e", 0.213, 0.0186, 0.6588], ["O", "4e", 0.215, 0.7353, 0.2503], ["O", "4e", 0.231, 0.2369, 0.2659], ["O", "4e", 0.306, 0.517, 0.838], ["O", "4e", 0.361, 0.732, 0.0382], ["O", "4e", 0.429, 0.2394, 0.6145], ["O", "4e", 0.437, 0.5052, 0.61]]}}, "notes_on_the_results": {"notes": ["Through its 6 to 7 O, each Y shares edges with 5 to 8 Y and 0 to 2 Al, and corners with 1 to 2 Y and 1 to 5 Al. Through its 4 O, Al1 shares edges with 2 Y, and corners with 6 Y and 1 Al (Al–O–Al 138°). Through its 4 O, Al2 shares edges with 3 Y, and corners with 5 Y and 1 Al (Al–O–Al 138°).", "The relaxed crystal is itself among the listed phases, one from the Materials Project, and the Materials Project or the COD lists a sample in its space group.", "No moments survive from a start with parallel spins.", "The band gap is indirect, from the zone-boundary point k = (0.5, 0.5, 0) to Γ. The least direct gap lies at Γ. Here k is in the reciprocal axes of the conventional cell."]}, "run_times": {"relaxation_and_ground_state": ["The learned potential PET-MAD, first guess at the structure, which DFT may not use (60 atoms): 18 s on 4 vCPUs (AMD EPYC).", "r²SCAN single point (60 atoms, 12 k-points, spin-polarised): 51 s on 4 vCPUs (Intel Xeon 6975P-C).", "r²SCAN single point (60 atoms, 48 k-points): 52 s on 16 vCPUs (Intel Xeon).", "r²SCAN relaxation (60 atoms, 12 k-points, 5 steps): 45 s on 4 vCPUs (Intel Xeon 6975P-C).", "r²SCAN single point with band energies (60 atoms, 12 k-points, bands at 62 k-points): 4 s on one H100 GPU.", "r²SCAN single point with band energies (60 atoms, 12 k-points, bands at 25 k-points): 77 s on 4 vCPUs (Intel Xeon Platinum 8488C).", "Together these used 27 vCPU-minutes and 4 s of an H100."]}}